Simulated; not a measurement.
{"formula": "Hf2Co", "space_group": "Pnma", "property": "plasma frequency and Fermi velocity", "method": {"name": "r²SCAN", "program": "The DFT code and BoltzTraP2 26.3.1", "known_error": "In our tests on 28 metals, its plasma frequencies missed the measured ones by 13% in the median and were mostly too high, most of all in the magnets Fe and FeSn, at 1.7 and 2.6 times the measured."}, "notes": ["BoltzTraP2 interpolated the bands from 168 irreducible k-points. The sums over the Fermi surface are at 300 K, without spin–orbit coupling. The plasma frequency is Drude's, unscreened. All electrons are taken to have one mean free path λ, which isn't calculated. Correlations that make electrons heavier are left out.", "The remaining notes are on the crystal's structure and ground state.", "r²SCAN puts the magnetic metals Cr, Fe and Co too low in energy beside many of their compounds, so one that has been made can seem unstable, most of all where that element is among its competing phases."], "values": {"plasma_frequency_eV": 3.05, "rms_fermi_velocity_1e5_m_per_s": 2.95, "resistivity_times_mean_free_path_1e-16_ohm_m2": 17.5, "lowest_plasma_frequency_eV": 2.5, "highest_plasma_frequency_eV": 3.37, "resistivity_times_mean_free_path_along_best_axis_1e-16_ohm_m2": 15.0, "resistivity_times_mean_free_path_along_worst_axis_1e-16_ohm_m2": 25.4}, "structure": {"cell": {"a": 6.307, "b": 4.378, "c": 7.779}, "sites": [["Hf", "4c", 0.0123, 0.25, 0.1713], ["Hf", "4c", 0.1476, 0.25, 0.5856], ["Co", "4c", 0.246, 0.25, 0.9138]], "relaxed_in": "r²SCAN", "starting_structure": "a calculated one from the Alexandria database"}, "ground_state": {"method": "r²SCAN", "program": "dft", "energy_above_hull_meV_per_atom": 51, "magnetic_order": "none"}, "notes_on_the_results": {"notes": ["The plasma frequency is 3.37 eV along a, 3.22 along b and 2.50 along c, with a root mean square of 3.05. On their own k-mesh, these sums have 0.73 states per eV and atom at the Fermi level.", "The resistivity times λ is 15.0 × 10⁻¹⁶ Ω m² along a, 15.3 along b and 25.4 along c, with a harmonic mean of 17.5."]}, "run_times": {"this_property": ["r²SCAN single point with band energies, 3 runs (12 atoms, 200 k-points): from 11 s (bands at 168 k-points) to 53 s (bands at 320 k-points) on 16 vCPUs, summing to 84 s.", "BoltzTraP2, band interpolation and Boltzmann transport, 2 runs (12 atoms, 8 bands): 3 s (75 irreducible k-points) and 3 s (168 irreducible k-points) on 4 vCPUs (AMD EPYC).", "Together these used 23 vCPU-minutes."]}}